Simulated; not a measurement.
{"formula": "K2TlInCl4", "space_group": "P2/m", "property": "refractive index and optical absorption", "method": {"name": "r²SCAN+rVV10 by independent particles, moved to HSE06's gap, without excitons, local fields, phonons or spin–orbit coupling", "program": "dft", "known_error": "In our tests on 54 crystals with direct gaps over 1.2 eV, it missed the refractive index measured below the gap by 3% on average, while Abbe numbers were about a quarter too high, and absorption near the edge was often only half the measured."}, "notes": ["If p, d or f levels of Tl form a band edge, spin–orbit coupling mixes them, which can shrink the spread between polarisations.", "The onsets share the error of HSE06's gap. In our tests on 150 semiconductors to which it gave 1 to 4 eV, HSE06 missed the measured gap by 0.3 eV on average, and was up to about 1 eV too narrow in ionic ones.", "In our tests on five halides of Tl or Pb, HSE06's gap with the coupling was 0.4 to 1.0 eV narrower than the measured one.", "Coordinates of k are in the reciprocal axes of the conventional cell.", "The remaining notes are on the crystal's structure and ground state.", "Without spin–orbit coupling, the gap in r²SCAN+rVV10 of a halide of Tl or Pb is typically about 10% too narrow.", "With spin–orbit coupling a gap in r²SCAN+rVV10 is usually too narrow, so it needn't be nearer the real one than the gap without."], "caution": "Some of these results are doubtful; see the notes after them.", "structure": {"cell": {"a": 7.652, "b": 4.419, "c": 7.806, "beta": 109.08}, "sites": [["K", "1a", 0, 0, 0], ["K", "1e", 0.5, 0.5, 0], ["Tl", "1f", 0, 0.5, 0.5], ["In", "1g", 0.5, 0, 0.5], ["Cl", "2m", 0.2543, 0, 0.7603], ["Cl", "2n", 0.2475, 0.5, 0.2399]], "relaxed_in": "r²SCAN+rVV10", "starting_structure": "a calculated one from the Alexandria database"}, "values": {"refractive_index_at_long_wavelengths": 1.84, "electronic_permittivity": 3.39, "refractive_index_at_589_nm": 1.9, "birefringence_at_long_wavelengths": 0.009, "birefringence_at_589_nm": 0.008, "abbe_number": 20, "onset_of_direct_absorption_at_1_per_μm_eV": 4.1, "onset_above_band_gap_eV": 0.18, "onset_of_direct_absorption_at_10_per_μm_eV": 4.35, "direct_absorption_at_589_nm_per_μm": 0, "efficiency_of_an_ideal_solar_cell_0.5_μm_thick_by_direct_absorption_percent": 0.0}, "ground_state": {"method": "r²SCAN+rVV10", "program": "dft", "energy_above_hull_meV_per_atom": 53, "magnetic_order": "none"}, "notes_on_the_results": {"notes": ["Every transition is moved up by 0.59 eV, which makes the least direct gap 3.97 eV, as in HSE06. The band gap in HSE06 is 3.92 eV, and without phonons nothing is absorbed between the two.", "The transition across r²SCAN+rVV10's least direct gap, at the zone-boundary point k = (0, 0, 0.5), is allowed: its Kane energy 2|p|²/m is 1.05 eV, as a mean over polarisations.", "Some polarisation reaches 1 per μm at 3.99 eV, and at 4.31 eV all of them do, a spread of 0.32 eV. The first polarisation lies perpendicular to the ab plane and the last along a, 87° apart.", "Up to 11 eV, the mean ε₂, smoothed by 0.1 eV, has 6 peaks, of which the lowest in energy and the most prominent are 2.4 at 4.7 eV, 6.3 at 6.6 eV, 4.2 at 8.1 eV and 2.5 at 9.4 eV.", "Spin–orbit coupling, which is left out, narrows the least direct gap by 0.12 eV, and may move the onsets by as much."]}, "run_times": {"this_property": ["HSE06 single point with band energies (8 atoms, 30 k-points, bands at 8 k-points): 17 s on 16 vCPUs (Intel Xeon).", "r²SCAN+rVV10 single point with independent-particle optics (8 atoms, 80 k-points, 80 bands, k·p interpolation between the k-points): 68 s on 4 vCPUs (Intel Xeon).", "r²SCAN+rVV10 single point with independent-particle optics (8 atoms, 80 k-points, 1 k-point for the optics, 19 empty bands): 33 s on 4 vCPUs (Intel Xeon).", "Together these used 11 vCPU-minutes."]}}